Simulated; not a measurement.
{"material": "amorphous SiO₂/largely crystalline HfO₂ with an oxide layer of Sr, at 3.6×10¹⁴ cations/cm²", "family": "thinner and thicker dipole layers between amorphous silica and largely crystalline hafnia", "design": {"dopant": "Sr", "codopant": null, "share": 50, "cations": 4}, "added_cations_1e14_per_cm2": {"Sr": 3.63}, "method": "Learned potentials made this structure. NEP89 quenched the two films, and PET-MAD relaxed them, and then, with every mass set to 25 u, melted the middle of the stack at 5000 K, held it at 3200 K for 4.5 ps, cooled it to 1400 K in 9 ps and then to 100 K, and relaxed it. r²SCAN at 500 eV (PAW, Γ point, dipole correction) then relaxed it for up to 12 steps, towards 0.12 eV/Å. Atoms tagged 0 stayed where the potentials put them, and those tagged 2 moved as one body. The undoped stacks' and crystalline oxides' values were calculated beforehand in the DFT code, with the same PAW files. A threshold shift is the vacuum step of a blank, which is the same stack with a layer of HfO₂, less this stack's. The blank's layer has as many cations as this one. What HSE06 adds to the blank is taken from a blank with eight. No cell was tested for whether bonds still join the silica to the hafnia.", "check_against_measurements": "At this dose the method failed its check. With La, Al and Y, mean shifts from the blank were 0.165 V off, where predicting no shift gives 0.166, though the three came out in the measured order. From the stack with no layer, which wasn't the check's zero, they were 0.05 V off. The measured values were interpolated or scaled from other doses, and the other elements and quantities are unchecked at this one. Measured with Sr alone, in other stacks: the most negative of five caps of unknown dose (Kirsch et al., Applied Physics Letters, 2008), whose shifts were 0.25 to 0.6 V in size (Sivasubramani et al., VLSI Symposium 2007).", "limits": "There is no silicon channel, gate metal or fixed charge, and the layer was put at the interface by hand. The potentials have no explicit long-range electrostatics. PET-MAD's energies favour large dipoles more than r²SCAN's do, so it probably exaggerates differences between layers. The slab's free faces can set its gap. The melt's height is fixed by an assumed volume for each oxide, which the added thickness mostly repeats.", "note": "This is one small glass. Its step scatters from glass to glass by 0.6 to 1.2 V, depending on the layer, so only the mean of many is a prediction. A state's shares are as the DFT code divides it among the atoms, and another division would give other shares.", "zero_of_the_shifts": "The blank only adds HfO₂ to HfO₂, which should shift nothing, yet its vacuum step lies 0.21 ± 0.05 V from that of the stack with no layer, for an unknown cause. So the zero of these shifts is unsure by about that much, and those from the blank were mostly more negative than the measured ones.", "threshold_shift_of_all_cells_V": {"mean": -0.639, "standard_error": 0.076, "cells": 128, "mean_from_the_stack_with_no_layer": -0.425}, "r2SCAN": {"vacuum_step_hafnia_less_silica_eV": -1.213, "slab_gap_eV": 3.672, "highest_filled_state_shares": {"O": 0.93, "Si": 0.04, "Hf": 0.0, "Sr": 0.03}, "lowest_empty_state_shares": {"O": 0.52, "Si": 0.43, "Hf": 0.0, "Sr": 0.04}, "threshold_shift_V": 0.452, "largest_force_left_eV_per_angstrom": 0.096, "dopants": {"Sr": {"effective_coordination_number": 5.06, "oxygen_bond_angstrom": 2.51, "share_of_its_oxygens_on_Si": 0.83, "share_of_its_oxygens_on_Hf": 0.39}}, "Si_O_Si_bridges": 39, "oxygens_on_one_Si": 17, "O_O_bonds": 0}, "structure_from_the_learned_potentials": {"cell_angstrom": [10.5, 10.5, 28.0], "elements": "O Si O O O Si Si Si Si O O Si O O Si O O Si O O O Si O O O O O Si Si Si O O O O O Si O Si O Si O O O Si Si O O O Si Si O O Si O Si O O O O O O Si O O Si O O O O O O Si Hf O O Hf O Hf O Hf O O Hf O Hf O O O O O Hf Hf Hf O O Hf O O O Hf O Hf O Hf O O O O Hf Hf Hf Hf O Hf O O O Hf O O O O O Hf O Hf O O O O Hf O O O O Hf O O O O O Hf O O O O Sr Sr Sr Sr O O", "tags": "00010110100001111010110111100011010001011100000110011110100001100101011122221121112222111111222122112222111122111222211221212211111221112122221111111111", "positions_angstrom": [[9.705, 2.914, 5.353], [5.353, 4.503, 6.764], [2.316, 9.972, 5.878], [6.22, 4.327, 10.91], [0.91, 6.389, 7.694], [7.766, 8.067, 12.175], [4.242, 10.358, 11.876], [0.956, 6.766, 6.094], [0.054, 6.85, 12.55], [6.154, 0.969, 7.96], [7.594, 1.298, 5.791], [10.492, 2.656, 8.504], [0.578, 3.699, 7.408], [6.489, 9.896, 15.253], [2.521, 1.172, 14.155], [1.812, 7.431, 10.006], [1.568, 10.076, 10.449], [9.18, 1.547, 6.13], [5.962, 9.24, 9.097], [6.654, 5.392, 6.385], [1.317, 3.505, 11.916], [1.959, 8.629, 11.034], [1.204, 1.643, 8.881], [8.258, 3.003, 16.295], [8.031, 9.478, 13.006], [3.064, 0.174, 15.312], [7.899, 8.222, 10.571], [7.882, 5.614, 7.39], [3.874, 9.891, 6.414], [2.011, 6.292, 8.879], [9.008, 7.174, 12.766], [6.066, 6.576, 9.632], [5.508, 2.968, 6.247], [0.072, 5.75, 11.362], [10.183, 0.298, 5.78], [0.75, 9.684, 6.343], [4.953, 0.424, 5.712], [6.913, 7.937, 9.252], [9.308, 1.839, 7.728], [0.701, 4.384, 10.752], [9.682, 0.339, 9.979], [1.19, 6.674, 16.597], [0.666, 5.363, 5.271], [6.073, 1.426, 6.394], [3.725, 6.947, 6.577], [9.153, 5.271, 6.546], [5.13, 4.514, 8.385], [1.962, 4.883, 9.719], [1.793, 6.707, 15.06], [10.303, 4.247, 6.087], [4.221, 5.457, 6.119], [10.144, 3.56, 9.82], [0.569, 0.151, 9.277], [9.154, 10.06, 15.296], [6.318, 4.977, 9.464], [3.804, 10.355, 7.979], [0.643, 6.215, 13.94], [2.442, 7.147, 5.641], [4.506, 8.368, 6.34], [0.769, 9.697, 7.977], [0.193, 8.203, 5.878], [7.811, 10.305, 14.43], [3.454, 8.93, 11.575], [7.91, 7.113, 8.041], [4.909, 0.551, 8.928], [0.845, 8.249, 12.188], [7.689, 4.542, 8.611], [4.482, 0.879, 10.423], [3.37, 6.848, 8.173], [0.934, 1.192, 13.967], [5.544, 10.009, 12.617], [7.468, 2.795, 14.876], [0.913, 6.528, 22.29], [0.905, 2.526, 20.722], [0.913, 5.051, 20.906], [4.411, 1.274, 22.302], [0.922, 9.332, 17.178], [2.875, 10.129, 17.232], [2.663, 5.378, 22.722], [0.83, 2.563, 18.604], [7.63, 0.649, 17.837], [7.9, 8.566, 17.18], [6.161, 3.937, 21.196], [6.163, 0.126, 22.729], [0.91, 1.271, 22.302], [7.909, 10.305, 20.908], [2.417, 1.326, 18.205], [4.696, 4.119, 12.932], [4.771, 0.76, 17.676], [5.59, 5.674, 14.679], [4.424, 4.019, 14.937], [4.323, 2.528, 18.515], [7.912, 6.527, 22.293], [4.408, 7.775, 20.715], [0.911, 10.306, 20.901], [6.405, 5.13, 12.92], [2.66, 2.568, 22.677], [7.906, 2.528, 20.717], [9.773, 6.482, 18.519], [9.461, 10.02, 17.265], [6.164, 7.817, 22.67], [7.911, 1.276, 22.301], [4.412, 10.302, 20.914], [2.661, 3.936, 21.201], [9.592, 3.628, 19.104], [7.832, 3.983, 13.797], [7.917, 1.407, 14.065], [3.23, 0.895, 12.644], [6.161, 9.189, 21.198], [9.66, 9.192, 21.187], [6.202, 9.878, 17.276], [2.373, 4.97, 17.319], [5.9, 2.718, 15.207], [4.412, 6.522, 22.297], [2.655, 7.82, 22.668], [9.654, 2.572, 22.678], [7.907, 7.777, 20.708], [0.894, 7.701, 18.505], [6.499, 7.158, 12.588], [9.662, 5.382, 22.72], [4.411, 5.051, 20.907], [4.086, 3.904, 17.037], [9.662, 7.823, 22.658], [4.544, 7.493, 18.688], [4.408, 2.524, 20.717], [2.66, 9.188, 21.193], [2.605, 7.937, 14.597], [2.619, 3.741, 19.095], [0.932, 3.698, 16.968], [4.461, 8.654, 16.996], [7.999, 7.308, 18.7], [9.663, 0.128, 22.718], [6.162, 5.376, 22.721], [9.673, 8.964, 19.076], [6.19, 6.404, 18.504], [8.071, 2.58, 18.266], [2.657, 0.126, 22.721], [6.079, 8.95, 19.113], [7.911, 5.055, 20.905], [0.914, 7.777, 20.704], [6.158, 2.568, 22.672], [9.66, 3.939, 21.201], [2.915, 2.704, 14.521], [2.739, 8.98, 19.04], [9.966, 1.313, 17.972], [6.21, 3.209, 18.883], [10.04, 0.329, 12.277], [4.895, 8.222, 14.26], [3.603, 3.173, 11.172], [0.557, 3.563, 14.425], [2.688, 5.301, 15.26], [2.741, 6.464, 18.622]]}, "structure_after_r2SCAN": {"cell_angstrom": [10.5, 10.5, 28.0], "elements": "O Si O O O Si Si Si Si O O Si O O Si O O Si O O O Si O O O O O Si Si Si O O O O O Si O Si O Si O O O Si Si O O O Si Si O O Si O Si O O O O O O Si O O Si O O O O O O Si Hf O O Hf O Hf O Hf O O Hf O Hf O O O O O Hf Hf Hf O O Hf O O O Hf O Hf O Hf O O O O Hf Hf Hf Hf O Hf O O O Hf O O O O O Hf O Hf O O O O Hf O O O O Hf O O O O O Hf O O O O Sr Sr Sr Sr O O", "tags": "00010110100001111010110111100011010001011100000110011110100001100101011122221121112222111111222122112222111122111222211221212211111221112122221111111111", "positions_angstrom": [[9.705, 2.914, 5.353], [5.353, 4.503, 6.764], [2.316, 9.972, 5.878], [6.244, 4.331, 10.893], [0.91, 6.389, 7.694], [7.695, 8.003, 12.111], [4.172, 10.356, 11.852], [0.956, 6.766, 6.094], [-0.048, 6.807, 12.501], [6.154, 0.969, 7.96], [7.594, 1.298, 5.791], [10.492, 2.656, 8.504], [0.578, 3.699, 7.408], [6.422, 9.823, 15.15], [2.433, 1.14, 14.078], [1.808, 7.416, 10.015], [1.496, 10.059, 10.459], [9.18, 1.547, 6.13], [5.959, 9.242, 9.08], [6.654, 5.392, 6.385], [1.272, 3.534, 11.901], [1.884, 8.615, 11.046], [1.204, 1.643, 8.881], [8.198, 2.886, 16.188], [7.953, 9.416, 12.906], [2.963, 0.093, 15.192], [7.902, 8.183, 10.525], [7.882, 5.614, 7.39], [3.874, 9.891, 6.414], [2.011, 6.292, 8.879], [8.897, 7.079, 12.744], [6.041, 6.578, 9.593], [5.508, 2.968, 6.247], [-0.012, 5.755, 11.277], [10.183, 0.298, 5.78], [0.75, 9.684, 6.343], [4.953, 0.424, 5.712], [6.901, 7.931, 9.217], [9.308, 1.839, 7.728], [0.663, 4.393, 10.722], [9.641, 0.367, 9.921], [1.12, 6.547, 16.485], [0.666, 5.363, 5.271], [6.073, 1.426, 6.394], [3.725, 6.947, 6.577], [9.153, 5.271, 6.546], [5.13, 4.514, 8.385], [1.939, 4.877, 9.706], [1.727, 6.61, 14.959], [10.303, 4.247, 6.087], [4.221, 5.457, 6.119], [10.114, 3.555, 9.804], [0.544, 0.156, 9.264], [9.086, 9.973, 15.166], [6.318, 4.981, 9.452], [3.804, 10.355, 7.979], [0.559, 6.131, 13.858], [2.442, 7.147, 5.641], [4.506, 8.368, 6.34], [0.769, 9.697, 7.977], [0.193, 8.203, 5.878], [7.732, 10.237, 14.323], [3.372, 8.92, 11.606], [7.91, 7.113, 8.041], [4.909, 0.551, 8.928], [0.722, 8.217, 12.149], [7.689, 4.542, 8.611], [4.449, 0.862, 10.41], [3.37, 6.848, 8.173], [0.847, 1.162, 13.884], [5.469, 10.017, 12.604], [7.412, 2.713, 14.766], [0.853, 6.346, 22.139], [0.845, 2.344, 20.571], [0.853, 4.869, 20.756], [4.351, 1.092, 22.152], [0.858, 9.194, 17.048], [2.813, 9.99, 17.1], [2.603, 5.195, 22.572], [0.768, 2.414, 18.452], [7.572, 0.497, 17.735], [7.836, 8.432, 17.027], [6.1, 3.755, 21.045], [6.103, -0.056, 22.578], [0.849, 1.089, 22.151], [7.849, 10.122, 20.757], [2.358, 1.188, 18.054], [4.669, 4.091, 12.851], [4.711, 0.616, 17.556], [5.549, 5.617, 14.625], [4.377, 3.956, 14.841], [4.257, 2.384, 18.376], [7.852, 6.345, 22.142], [4.348, 7.592, 20.564], [0.851, 10.124, 20.75], [6.382, 5.1, 12.877], [2.6, 2.386, 22.526], [7.846, 2.345, 20.566], [9.696, 6.341, 18.373], [9.401, 9.876, 17.128], [6.104, 7.635, 22.519], [7.85, 1.093, 22.15], [4.352, 10.12, 20.763], [2.601, 3.753, 21.05], [9.535, 3.467, 18.964], [7.806, 3.916, 13.718], [7.86, 1.333, 13.947], [3.145, 0.902, 12.57], [6.101, 9.007, 21.047], [9.6, 9.01, 21.036], [6.144, 9.743, 17.16], [2.315, 4.832, 17.199], [5.845, 2.638, 15.077], [4.352, 6.34, 22.147], [2.595, 7.638, 22.517], [9.594, 2.389, 22.528], [7.847, 7.595, 20.557], [0.816, 7.556, 18.364], [6.401, 7.126, 12.492], [9.602, 5.2, 22.57], [4.35, 4.869, 20.756], [4.034, 3.787, 16.923], [9.602, 7.64, 22.507], [4.481, 7.338, 18.536], [4.348, 2.341, 20.566], [2.6, 9.006, 21.042], [2.505, 7.855, 14.476], [2.549, 3.596, 18.949], [0.872, 3.574, 16.836], [4.406, 8.514, 16.844], [7.92, 7.16, 18.536], [9.602, -0.055, 22.567], [6.101, 5.193, 22.57], [9.599, 8.812, 18.929], [6.117, 6.244, 18.328], [8.011, 2.428, 18.146], [2.596, -0.057, 22.57], [6.028, 8.774, 18.968], [7.851, 4.872, 20.754], [0.853, 7.594, 20.553], [6.098, 2.386, 22.521], [9.599, 3.757, 21.051], [2.84, 2.658, 14.461], [2.685, 8.833, 18.892], [9.908, 1.172, 17.81], [6.144, 3.053, 18.752], [9.93, 0.311, 12.222], [4.797, 8.162, 14.165], [3.532, 3.146, 11.128], [0.427, 3.503, 14.352], [2.646, 5.229, 15.146], [2.681, 6.318, 18.499]]}, "run_times": ["melt and quench of 2 cells with the learned potential PET-MAD, 64 runs (152 atoms): 2,214 to 6,472 s each on 4 vCPUs (AMD EPYC, Intel Xeon).", "r²SCAN relaxation, 128 runs (152 atoms): 79 to 532 s each on 16 vCPUs (AMD EPYC, Intel Xeon).", "HSE06 single point, 4 runs (152 atoms): 392 to 471 s each on 16 vCPUs (AMD EPYC)."]}